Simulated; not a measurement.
{"formula": "CdZn3S4", "space_group": "P-43m", "property": "large polarons", "method": {"name": "r²SCAN, by Fröhlich's model and Feynman's solution of it, from the band masses, the Born charges and the vibrations at Γ", "program": "dft", "known_error": "In our tests on six simple semiconductors and halides, the electrons' coupling lay within 20% of the value that follows from measurements in five (listed by Devreese, arXiv:cond-mat/0004497) and was half of it in CuCl (whose measured phonon we took from memory), and holes, edges of d or f bands and compounds of Pb, Bi or Po weren't tested."}, "notes": ["Masses are in electron masses, at the polar phonons' energy from each band edge, and α is the Fröhlich coupling. The model leaves out short-range forces, which can trap a carrier whatever its α.", "The remaining notes are on the crystal's structure and ground state.", "The gap in r²SCAN is typically 20 to 30% too narrow, by our tests."], "structure": {"cell": {"a": 5.511}, "sites": [["Cd", "1a", 0, 0, 0], ["Zn", "3c", 0, 0.5, 0.5], ["S", "4e", 0.2625, 0.2625, 0.2625]], "relaxed_in": "r²SCAN", "starting_structure": "a calculated one from the Materials Project"}, "values": {"electron_frohlich_coupling": 0.553, "electron_polaron_binding_meV": 22, "electron_polaron_mass_m_e": 0.21, "hole_frohlich_coupling": 1.18, "hole_polaron_binding_meV": 48, "hole_polaron_mass_m_e": 1.2, "mean_longitudinal_polar_phonon_meV": 40}, "ground_state": {"method": "r²SCAN", "program": "dft", "energy_above_hull_meV_per_atom": 18, "magnetic_order": "none"}, "notes_on_the_results": {"notes": ["ε∞ is 5.46 and ε₀ is 8.79, and 1/ε∞ − 1/ε₀, as a mean over directions, is 0.0694. The longitudinal polar modes that screen most lie at about 41 meV.", "Electrons, at Γ: the conductivity mass is 0.19, and α uses ⟨√m⟩² = 0.19. Summed over the polar modes, α is 0.55, and with a mean phonon of 40 meV the length √(ħ/2mω) is 22.5 Å. The polaron is bound by 22.4 meV, and its mass is 0.21.", "Holes, at Γ: the conductivity mass is 0.92, and α uses ⟨√m⟩² = 0.85, over 3 bands. Summed over the polar modes, α is 1.18, and with a mean phonon of 40 meV the length √(ħ/2mω) is 10.5 Å. The polaron is bound by 48.2 meV, and its mass is 1.2. By direction and band, the masses run from about 0.16 to 3.3 or more, so one mass stands for them only roughly."]}, "run_times": {"this_property": ["r²SCAN DFPT Γ-point phonons, permittivity and Born charges with their ground state (8 atoms, 5×5×5 k-mesh, 5×5×5 k-mesh for the density and further k-points of its own for the field's response): 16 s on 16 vCPUs (AMD EPYC).", "r²SCAN single point with band energies (8 atoms, 54 k-points, bands at 49 k-points): 27 s on 4 vCPUs (Intel Xeon).", "Together these used 6.1 vCPU-minutes."]}}